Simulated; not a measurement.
{"formula": "CdFe2O4", "space_group": "Fd-3m", "property": "the band gap in LAK, TASK, mTASK or HLE17, semilocal stand-ins for a hybrid", "method": {"name": "a meta-GGA made for gaps, starting from the crystal as relaxed in r²SCAN+U (U = 2.5 eV on Fe)", "program": "VASP 6.6.1", "settings": {"functional": "TASK"}, "run_in": "TASK", "in_general": "Each meta-GGA is self-consistent on the ground state's structure and magnetic order, without spin–orbit coupling. In our tests against measured gaps, mean errors for s–p semiconductors and wide-gap insulators were: TASK +0.1 and −0.5 eV, mTASK +0.4 and +0.5, LAK −0.2 and −2.4, HLE17 −0.3 and −1.7, and r²SCAN −0.6 and −2.5. All were low for oxides with empty d shells, and TASK averaged −0.7 in oxides and fluorides. VASP gives the levels, and our own scripts find the band edges. Any check in GPAW calls Libxc through a wrapper of our own for LAK and HLE17, and makes some of its PAW files afresh."}, "values": {"band_gap_in_TASK_in_eV": 2.16, "excess_of_the_least_direct_gap_over_the_band_gap_in_TASK_in_eV": 0.08}, "structure": {"origin_choice": 2, "cell": {"a": 8.733}, "sites": [["Cd", "8a", 0.125, 0.125, 0.125], ["Fe", "16d", 0.5, 0.5, 0.5], ["O", "32e", 0.2673, 0.2673, 0.2673]], "relaxed_in": "r²SCAN+U (U = 2.5 eV on Fe)", "starting_structure": "a calculated one from the Materials Project"}, "notes_on_the_results": {"notes": ["Band gap in TASK, by VASP, on the structure and in the magnetic order that r²SCAN+U gave: 2.16 eV, indirect. The least direct gap is 2.23 eV. That is in the zone of the magnetic cell, which is twice as large as the crystal's primitive cell and folds its bands.", "Band gap in r²SCAN+U itself, by our DFT code in the ground state: 2.40 eV, indirect.", "Moments within atomic spheres in TASK: Fe 4.06 μB (r²SCAN+U has 4.02)."]}, "run_times": {"this_calculation": ["VASP, TASK ground state and band-edge search, including its r²SCAN start (28 atoms, 36 k-points, spin-polarised): 95 min on 16 vCPUs (AMD EPYC)."]}}